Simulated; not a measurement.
{"formula": "Ti3Zn4", "space_group": "R-3", "property": "orbital make-up of the electronic states", "method": {"name": "r²SCAN, with Löwdin's projections of the states", "program": "our DFT code", "known_error": "In our tests on 61 crystals, our DFT code and VASP agreed within 0.05 eV on a centre and 1 point on a share nine times in ten, but another choice of orbitals often changes a share by 10 to 60% of itself, and typically moves a centre by 0.1 eV, or by 0.3 for an early metal's d and 0.7 for a metal's p."}, "notes": ["Our DFT code projects the states on free atoms' orbitals, made orthogonal by Löwdin's method, and our own script averages over energy, so counts and shares are approximate.", "A shell's centre is the mean energy of the middle 80% of its filled states, over all its element's atoms, and its marks are the means around their 10% and 90% points. Its count includes its share of the bonds, so a formally empty shell has one too.", "In our tests against measurement (in arXiv:1505.05245 and arXiv:2007.11150), r²SCAN put the d states of Zn and Cd 1.6 to 3.2 eV too high.", "Energies are from the Fermi level, and states are counted down to −17 eV. A shell may have gaps between its marks, so its centre is a mean and needn't be a level. Weight in a distant band can pull a mark far out, and the centre too.", "Densities of states are of both spins, and are converged to about 5%, except beside narrow peaks and in dips. Those at the Fermi level are averaged over about 0.1 eV, so beside a steep edge they take in its tail.", "The rest of the states lies in shells that aren't named, such as most elements' outer s, or in no orbital, as between the atoms. Most metals' empty p shells aren't projected on, so their neighbours' counts and shares take in part of that weight."], "structure": {"cell": {"a": 11.618, "c": 5.41}, "sites": [["Ti", "18f", 0.0437, 0.2342, 0.1696], ["Zn", "3a", 0, 0, 0], ["Zn", "3b", 0, 0, 0.5], ["Zn", "18f", 0.0459, 0.2353, 0.6628]], "relaxed_in": "r²SCAN", "starting_structure": "a calculated one from the Alexandria database"}, "values": {"filled_shells": {"Ti 3d": {"electrons_per_atom": 3.3, "centre_eV": -1.43, "lower_mark_eV": -4.6, "upper_mark_eV": -0.3}, "Zn 3d": {"electrons_per_atom": 9.9, "centre_eV": -7.43, "lower_mark_eV": -7.9, "upper_mark_eV": -7.1}}, "states_at_the_fermi_level_per_eV_per_atom": 0.56, "mean_states_per_eV_per_atom_in_ranges_from_the_fermi_level": {"−1.5 to 0 eV": 0.73, "−0.3 to 0 eV": 0.66, "0 to 0.3 eV": 0.56, "0 to 1.5 eV": 0.91}, "shares_at_the_fermi_level_percent": {"Ti 3d": 86, "Zn 3d": 1, "the rest": 13}, "states_at_the_fermi_level_per_eV_per_atom_of_its_element": {"Ti 3d": 1.11, "Zn 3d": 0.014}}, "ground_state": {"method": "r²SCAN", "program": "our DFT code", "energy_above_hull_meV_per_atom": 84, "magnetic_order": "none"}, "notes_on_the_results": {"notes": ["Within 1.5 eV of the Fermi level the density of states, per eV and atom and averaged over about 0.1 eV, is highest (1.46) at +1.30 eV. Within 1.5 eV of the Fermi level it is lowest (0.56) at the Fermi level."]}, "run_times": {"this_property": ["Our DFT code, r²SCAN single point with density of states (14 atoms, 8×8×8 k-mesh, 14×14×14 k-mesh for the density of states): 92 s on 16 vCPUs (Intel Xeon)."]}}